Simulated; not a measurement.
{"formula": "Cs2ZrF6", "space_group": "P-3m1", "property": "point defect", "of": {"defect": "Cs vacancy"}, "method": {"name": "r²SCAN supercell at one k-point, searched from several starting structures in PBEsol, corrected for its size, and set against HSE06's band edges", "program": "VASP 6.6.1, with our DFT code for the band edges and the permittivity, and pydefect 0.10.1 for the correction"}, "notes": ["Charges from +1 to −1 were calculated, in a supercell of 54 atoms whose images lie 10.0 Å apart. There, at one mean-value k-point, away from Γ, VASP relaxed eight defect structures with PBEsol, and then, with r²SCAN, the best at each charge that the defect held. A relaxation stops, often at its first step in the second functional, once it is predicted to gain under 4 meV more in the first or 8 meV in the second, and that gain is counted. One that runs out of steps may have up to 50 meV left. The size correction (after Kumagai and Oba) uses a static permittivity of 7.5 to 7.6 by axis.", "Only the nearest neighbours are listed, so longer bonds may be left out.", "The remaining notes are on the crystal's structure and ground state.", "The gap of a halide in r²SCAN is typically 25 to 35% too narrow, by our tests."], "caution": "Some of these results are doubtful; see the notes after them.", "values": {"stable_charges": null, "transition_levels": null, "formation_energy_with_fermi_level_at_valence_band_top_eV": null, "formation_energy_with_fermi_level_in_mid_gap_eV": null}, "structure": {"cell": {"a": 6.4, "c": 4.977}, "sites": [["Cs", "2d", "1/3", "2/3", 0.3023], ["Zr", "1a", 0, 0, 0], ["F", "6i", 0.1521, 0.8479, 0.7771]], "relaxed_in": "r²SCAN", "starting_structure": "a measured one from the Crystallography Open Database"}, "ground_state": {"method": "r²SCAN", "program": "our DFT code", "energy_above_hull_meV_per_atom": 0, "magnetic_order": "none"}, "notes_on_the_results": {"notes": ["The band edges are HSE06's, by our DFT code, 9.2 eV apart. Aligned by the mean electrostatic potential, HSE06's valence-band top lies 1.06 eV below r²SCAN's, and its conduction-band bottom 0.48 eV above r²SCAN's, whose gap is 7.68 eV with the supercell's settings. Unless it is said below, a deep level stays put while those edges move, so its depth changes by that edge's shift.", "The defect's levels aren't settled, since at a charge of 0 the whole cell rearranged.", "The study goes on without counting those runs of the defect, so none of the numbers below is settled. The perfect crystal itself may gain by the distortion that one of the defect's states sets off. As the Fermi level rises through the gap, the defect's charge goes from +1 to 0, then −1. (+1/0) isn't settled: it comes out 0.32 eV above the valence-band top and 8.90 eV below the conduction-band bottom, but would move towards the trapped hole's level by as much as that one is too deep. The crossing (+1/−1) doesn't depend on that, and lies 1.43 eV above the valence-band top. (0/−1) lies 2.54 eV above the valence-band top and 6.67 eV below the conduction-band bottom: its hole traps itself on a single F (one with 3 Cs and 1 Zr neighbours). That comes from the closed shell's own orbital, counted from the band edge, which avoids the self-interaction that spreads such a carrier. This level moves with that edge, so HSE06's shift is no part of its depth.", "At a charge of −1, its 12 nearest F (at first 3.10 to 3.30 Å away) move about 0.1 Å outwards. At a charge of +1, one F atom nearby moves 2.7 Å towards the site, and then has 1 Zr at 1.98 Å, while 3 other F atoms move 2.4 to 2.5 Å towards the site, and two F have formed a bond of 1.67 Å. At a charge of 0 the defect has the trapped hole. 97% of its orbital is on one F. The F's bond to Zr, of 2.01 Å, lengthens by 0.57 Å, and its 3 bonds to Cs, of 3.07 to 3.30 Å, lengthen by between 0.20 and 0.51 Å. The F moves 0.59 Å relative to those neighbours.", "Formation energy, not settled: −0.66 eV with the Fermi level in mid-gap (1.09 eV at the valence-band top and −5.27 eV at the conduction-band bottom), under the conditions of growth that favour the defect most, with a chemical potential, counted from the element at 0 K, of −5.23 eV for Cs, in equilibrium with F₂ gas at 1000 K and 1 bar and solid CsZrF₅ (structure by analogy). Under the conditions that favour it least, it costs 4.97 eV more. Where the energy is below zero, the defect would form until it had moved the Fermi level.", "At a charge of 0 the defect can capture an electron from the conduction-band bottom, which frees 6.67 eV. Its luminescence isn't settled, since its levels aren't, so these numbers are only for information. The atoms then move, by 7.0 amu^½ Å in mass-weighted distance, and give 2.63 eV to phonons, so the emission peaks at 4.05 eV. Of that relaxation, 0.63 eV is the correction for the cell's size, mostly for the ions' polarisation beyond it. The motion and its forces are only those within the cell. By the forces that set off that motion, the phonons' mean energy is 28 meV, and so the Huang–Rhys factor is 93. That makes the band 0.64 eV wide at half its height in the cold, and 0.91 eV at 300 K. The two states' parabolas cross 1.6 eV up, which is the classical barrier to capture without light. Any error in HSE06's gap passes into these energies.", "At a charge of 0 and −1 at least one starting structure didn't settle, or rearranged the whole cell, and is left out.", "These further numbers aren't settled. A state at a charge of 0 isn't counted, since the whole cell rearranged. If it is counted, then by r²SCAN's own states, at +1, 0 and −1, without the trapped one, the uncounted state at a charge of 0 misses being stable by 0.39 eV.", "The remaining notes are on the crystal's structure and ground state.", "Learned potentials relaxed some other structures of this formula and put them higher, and DFT didn't calculate them, so one may still be lower."], "on_the_method": {"known_error": "This sort of defect wasn't checked systematically, but donors' levels deeper than 0.1 eV were 0.4 eV from measured ones on average, and anion vacancies' 0.6 eV; formation energies were 0.5 eV off for Schottky and Frenkel pairs, nearly all in halides, and a like calculation of neutral oxygen vacancies was 0.8 eV off."}}, "run_times": {"this_property": ["Our DFT code, r²SCAN single point (9 atoms, 60 k-points): 10 s on 4 vCPUs (Intel Xeon).", "Our DFT code, HSE06 single point with band energies (9 atoms, 36 k-points, bands at 2 k-points): 24 s on 16 vCPUs (Intel Xeon).", "Our DFT code, r²SCAN single point with band energies (9 atoms, 150 k-points, bands at 4 k-points): 12 s on 4 vCPUs (Intel Xeon).", "Our DFT code, r²SCAN DFPT Γ-point phonons, permittivity and Born charges with their ground state (9 atoms, 60 k-points, further k-points of its own for the field's response): 15 s on 16 vCPUs (AMD EPYC).", "pydefect, finite-size charge corrections, 15 runs: 2 to 3 s each on 4 vCPUs (Intel Xeon), summing to 33 s.", "Its runs, timed or not, include those on the perfect crystal, and any on an element, but not those behind its hull of competing phases."]}}